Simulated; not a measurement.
{"formula": "Cs3IBr2", "space_group": "P-3m1", "property": "Bader charges", "method": {"name": "r²SCAN+rVV10, with Bader's analysis of the density", "program": "our DFT code", "known_error": "In our tests on over 100 crystals, our DFT code's and VASP's mean charges of an element differed by 0.01 e in the median, and by about 0.3 e at most, in perchlorates, where our DFT code's match a calculation with all the electrons."}, "notes": ["A Bader charge is not an oxidation state: in a salt it's usually smaller, and in an alloy it also counts how the atoms share the space.", "Our own script averages the atoms' charges, and gives any maximum of the density on a bond between two like atoms of a non-metal or metalloid to those atoms.", "The values leave out spin–orbit coupling.", "The remaining notes are on the crystal's structure and ground state.", "The gap of a halide in r²SCAN+rVV10 is typically 25 to 35% too narrow, by our tests.", "With spin–orbit coupling a gap in r²SCAN+rVV10 is usually too narrow, so it needn't be nearer the real one than the gap without."], "structure": {"cell": {"a": 5.211, "c": 12.759}, "sites": [["Cs", "1a", 0, 0, 0], ["Cs", "2d", "1/3", "2/3", 0.3171], ["I", "1b", 0, 0, 0.5], ["Br", "2d", "1/3", "2/3", 0.8416]], "relaxed_in": "r²SCAN+rVV10", "starting_structure": "a calculated one from the Open Quantum Materials Database"}, "values": {"mean_charges_e": {"Cs": 0.83, "I": -0.81, "Br": -0.84}, "mean_basin_volumes_Å3": {"Cs": 41.5, "I": 62.9, "Br": 49.1}}, "ground_state": {"method": "r²SCAN+rVV10", "program": "our DFT code", "energy_above_hull_meV_per_atom": 44, "magnetic_order": "none"}, "notes_on_the_results": {"notes": ["The basins leave out 5% of the cell, where the density is under 0.001 electrons per bohr³."]}, "run_times": {"this_property": ["Our DFT code, r²SCAN+rVV10 single point with Bader charges (6 atoms, 144 k-points): 24 s on 4 vCPUs (Intel Xeon)."]}}